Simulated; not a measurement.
{"formula": "Ce2H4S", "space_group": "R-3m", "property": "magnetic ground state among collinear orders", "method": {"name": "r²SCAN", "program": "dft", "known_error": "On compounds of Ce, Yb and the actinides in our tests, it told rightly whether a magnet has a net moment or is an antiferromagnet in 29 of 41, and gave moments to 30 of 43 that have no magnetic order. Its competing phases and elements may have used any of our builds. Put on one zero, their energies agreed within 0.13 meV per atom in nine of ten, but about one magnetic run in fifty ended in another state."}, "notes": ["The moments are spins alone, and a site's is that within a sphere whose radius is about 0.4 of its atom's shortest bond.", "r²SCAN leaves the 4f electron of trivalent Ce at the Fermi level, which can make an insulator a metal. A partly filled 4f shell has several states in r²SCAN, and a calculation can end in one that is up to 0.1 eV per atom above the lowest.", "Beside the open 4f shell of trivalent Ce, Eu or Yb, the gap in r²SCAN usually opens at the 4f levels, and was 4 to 8 times too narrow in our tests on five oxides.", "The moment on Ce is the spin alone, without the orbital moment, which opposes the spin and is usually larger."], "caution": "Some of these results are doubtful; see the notes after them.", "values": {"magnetic_order": "ferromagnetic", "kind_of_order_is_decided_in_this_method": false, "net_moment_μB_per_formula_unit": 2.0, "magnetisation_T": 0.24, "site_moments_μB": {"Ce": 0.91}, "list_of_orders_from_another_structure_or_filling": [{"order": "spins opposed in 2/3 of the Ce–Ce pairs at 3.94 Å, 1/3 at 4.11 Å, 2/3 at 4.45 Å and none at 5.94 Å", "energy_meV_per_magnetic_atom": -192}, {"order": "parallel spins with another filling of the orbitals", "energy_meV_per_magnetic_atom": -130}, {"order": "spins opposed in 2/3 of the Ce–Ce pairs at 3.94 Å, 1/3 at 4.11 Å, 1/3 at 4.45 Å and all at 5.94 Å", "energy_meV_per_magnetic_atom": -109}, {"order": "spins opposed in 2/3 of the Ce–Ce pairs at 3.94 Å, 2/3 at 4.11 Å, 2/3 at 4.45 Å and none at 5.94 Å", "energy_meV_per_magnetic_atom": -104}, {"order": "parallel spins", "energy_meV_per_magnetic_atom": 0}]}, "structure": {"cell": {"a": 3.945, "c": 21.791}, "sites": [["Ce", "6c", 0, 0, 0.2453], ["H", "6c", 0, 0, 0.1358], ["H", "6c", 0, 0, 0.4317], ["S", "3a", 0, 0, 0]], "relaxed_in": "r²SCAN", "starting_structure": "a calculated one, made by putting other elements into a structure from the Materials Project or the Crystallography Open Database and relaxing it with the learned potential PET-OMat"}, "ground_state": {"method": "r²SCAN", "program": "dft", "energy_above_hull_meV_per_atom": 0}, "notes_on_the_results": {"notes": ["By their coarse meshes of k-points, the list's energies can be several meV off.", "The magnetic order is undecided, since an order that lay near or below parallel spins in rougher runs has no final run on this structure. The values are for the lowest that has one. The pairs that S bridges at over 140° are Ce–S–Ce at 5.96 Å (180°).", "This is the lowest state found from nine collinear starts. The list's distances and energies, per Ce, are from rougher runs with fewer k-points, on the structure to which parallel spins first relaxed. With the two compared states relaxed and with the full k-points, the best other state lies 1.6 meV per Ce higher. The list leaves out further states, from −42 up. In the list, the states at −130, −109, −104 and 0 are metals.", "Parallel spins gain 192 meV per Ce by a distortion that changes the crystal's symmetry, to which an opposed order led. Much of that gain may come from another filling of the f orbitals, and not from the atoms' moves.", "A distortion to a lower symmetry strains the crystal by up to 0.7% and shifts atoms by up to 0.02 Å, which is averaged out in the structure that is given.", "Another order, which lay 42 meV per Ce below parallel spins in the rougher runs, has no final run on this state's structure. So their lead may be smaller.", "The list is from before parallel spins gained 192 meV per Ce, so its differences hold much of that gain, and aren't couplings of the spins."]}}